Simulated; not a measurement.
{"formula": "LiSr2AlSi2", "space_group": "Ibam", "property": "band gap", "method": {"name": "HSE06, without phonons or spin–orbit coupling", "program": "dft", "known_error": "In our tests HSE06 closed several narrow gaps, of up to 0.3 eV, and an optical one of 0.75 eV. A zero can also be false where the real crystal has a lower symmetry."}, "caution": "The crystal's structure or ground state is in some doubt; see the notes after the results.", "values": {"band_gap_eV": 0.0}, "structure": {"cell": {"a": 6.309, "b": 14.424, "c": 6.295}, "sites": [["Li", "4a", 0, 0, 0.25], ["Sr", "8j", 0.2385, 0.163, 0], ["Al", "4b", 0.5, 0, 0.25], ["Si", "8j", 0.2309, 0.3981, 0]], "relaxed_in": "r²SCAN", "starting_structure": "a calculated one from the Alexandria database"}, "ground_state": {"method": "r²SCAN", "program": "dft", "energy_above_hull_meV_per_atom": 0, "band_gap_eV": 0.0, "magnetic_order": "none"}, "notes_on_the_results": {"notes": ["The bands touch, cross or nearly do, so any gap is under 0.05 eV.", "The band edges aren't followed once the gap has closed, so how far the bands overlap or have crossed is unknown.", "The remaining notes are on the crystal's structure and ground state.", "The ground state's bands, in r²SCAN, touch or overlap only slightly, and that functional can close a real gap."]}, "run_times": {"this_property": ["HSE06 single point with band energies (12 atoms, 64 k-points, bands at 8 k-points): 22 s on 16 vCPUs (Intel Xeon)."]}}